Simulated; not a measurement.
{"formula": "BaSr2Ag2", "space_group": "P2_1/m", "property": "electric field gradients and quadrupole couplings", "method": {"name": "r²SCAN", "program": "dft", "known_error": "In our tests on 74 crystals, 83 quadrupole couplings of various elements lay typically 10% from the measured ones, and within 25% four times in five, though small ones can be far off."}, "notes": ["The gradients are for atoms at rest. Vzz is the tensor's principal value of largest size. A coupling is the size of eQVzz/h, for the isotope's tabulated quadrupole moment Q (Stone, IAEA, INDC(NDS)-0833, 2021). A site's number counts its element's sites in the structure's order."], "caution": "Some of these results are doubtful; see the notes after them.", "structure": {"cell": {"a": 6.275, "b": 5.053, "c": 12.338, "beta": 98.58}, "sites": [["Ba", "2e", 0.0866, 0.25, 0.2829], ["Sr", "2e", 0.2537, 0.25, 0.9661], ["Sr", "2e", 0.3969, 0.25, 0.6198], ["Ag", "2e", 0.7218, 0.25, 0.8646], ["Ag", "2e", 0.8792, 0.25, 0.5182]], "relaxed_in": "r²SCAN", "starting_structure": "a calculated one from the Alexandria database"}, "values": {"sites": {"Ba": {"Vzz_1e21_V_per_m2": 9.32, "asymmetry": 0.2, "Vzz_axis": "at 84° to its shortest bond (to Ag)", "isotope": "137Ba", "quadrupole_coupling_size_MHz": 53.2, "highest_NQR_line_MHz": 26.8}, "Sr1": {"Vzz_1e21_V_per_m2": 1.77, "asymmetry": 0.85, "isotope": "87Sr", "quadrupole_coupling_size_MHz": 13.1, "highest_NQR_line_MHz": 2.04}, "Sr2": {"Vzz_1e21_V_per_m2": -3.42, "asymmetry": 0.15, "isotope": "87Sr", "quadrupole_coupling_size_MHz": 25.2, "highest_NQR_line_MHz": 4.19}, "Ag1": {"Vzz_1e21_V_per_m2": -3.58, "asymmetry": 0.94}, "Ag2": {"Vzz_1e21_V_per_m2": 6.31, "asymmetry": 0.71}}}, "ground_state": {"method": "r²SCAN", "program": "dft", "energy_above_hull_meV_per_atom": 43, "magnetic_order": "none"}, "notes_on_the_results": {"notes": ["At Sr1, Sr2, Ag1 and Ag2, a coarser mesh of k-points may change the gradient by up to a quarter, or by 0.04 × 10²¹ V/m² where it is small.", "Where the asymmetry is near 1, Vzz's sign and axis say little.", "The remaining notes are on the crystal's structure and ground state.", "Another structure of this formula, one from Alexandria in space group P4/mbm, lies 13 meV per atom below the crystal."]}, "run_times": {"this_property": ["r²SCAN single point with electric field gradients, 2 runs (10 atoms): 22 s (504 k-points) and 51 s (1,040 k-points) on 16 vCPUs (Intel Xeon)."]}}